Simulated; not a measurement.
{"formula": "Nb7Fe3B8", "space_group": "P6/mmm", "property": "relaxed structure and formation energy", "method": {"name": "r²SCAN", "program": "dft", "known_error": "On magnetic metals in our tests, it missed measured formation enthalpies by 0.08 eV per atom and volumes by 2% on average. Its competing phases and elements may have used any of our builds. Put on one zero, their energies agreed within 0.13 meV per atom in nine of ten, but about one magnetic run in fifty ended in another state."}, "notes": ["A learned potential took the relaxation's first steps, and DFT finished it. No distortion of lower symmetry was looked for, except any that an order of spins or orbitals brings, so the crystal may be unstable against one.", "The hull is built from a list of measured and predicted phases of these elements, in the same method. Most of those were relaxed by a learned potential and then loosely by DFT, which in a few left the potential's cell as it was.", "In our tests the cohesive energies of 22 transition metals missed by 0.4 eV per atom on average, and a compound carries its elements' errors in proportion.", "The states at the Fermi level are averaged over about 0.1 eV.", "A label such as Nb1 counts that element's sites, in the structure's order.", "The formation energy is relative to bcc Nb, ferromagnetic bcc Fe and α-rhombohedral B.", "r²SCAN puts the magnetic metals Cr, Fe and Co too low in energy beside many of their compounds, so one that has been made can seem unstable, most of all where that element is among its competing phases. In our tests, the formation energies of CoSb, Co₂P, Zr₂Co, HfCo₂, FeGe, FeSi and Cr₃Si lay about 0.1 to 0.2 eV per atom above measured ones, but those of Pt's alloys with Cr or Fe (CrPt₃, FePt, FePt₃ and Fe₃Pt) lay about as far below.", "r²SCAN can give a metal moments that are too large, or that the real one lacks, and can choose the wrong order."], "caution": "Some of these results are doubtful; see the notes after them.", "values": {"formation_energy_eV_per_atom": -0.697, "energy_above_hull_meV_per_atom": 6, "cohesive_energy_eV_per_atom": 6.73, "band_gap_eV": 0.0, "states_at_fermi_level_per_eV_per_atom": 0.26, "unenhanced_sommerfeld_coefficient_mJ_per_K2_per_mol_of_atoms": 0.62, "density_g_per_cm3": 7.56, "volume_Å3_per_atom": 11.04, "magnetic_order": "ferrimagnetic", "kind_of_order_is_decided_in_this_method": true, "net_moment_μB_per_formula_unit": 2.15, "dimensions_of_bonding": 3, "is_polar": false, "nearest_neighbours_Å": {"B–B": 1.82, "Fe–B": 2.36, "Nb–B": 2.4}, "neighbours": {"Nb1": "12 B at 2.45 Å and 8 Nb (6 at 3.07 and 2 at 3.28 Å)", "Nb2": "6 B (4 at 2.40 and 2 at 2.41 Å), 4 Fe at 2.71 Å and 7 Nb (2 at 3.05, 3 at 3.07 and 2 at 3.28 Å)", "Fe": "4 B (2 at 2.36 and 2 at 2.41 Å) and 8 Nb at 2.71 Å", "B1": "6 Nb at 2.41 Å and 3 Fe at 2.41 Å", "B2": "2 B at 1.82 Å (120° apart), 1 Fe at 2.36 Å and 6 Nb (4 at 2.40 and 2 at 2.45 Å)"}, "shortest_distances_of_other_pairs_Å": {"Fe–Fe": 3.28}, "lowest_mixture_of_other_formulas": [{"formula": "Nb5B6", "space_group": "Cmmm", "share_of_atoms": 0.611, "formation_energy_eV_per_atom": -0.842, "structure_is_from": "the Materials Project"}, {"formula": "NbB", "space_group": "Cmcm", "share_of_atoms": 0.222, "formation_energy_eV_per_atom": -0.851, "structure_is_from": "the Materials Project"}, {"formula": "Fe", "share_of_atoms": 0.167}], "energy_above_that_mixture_meV_per_atom": 6}, "measured": ["Measured: volume 11.01 Å³/atom (295 K, diffraction)."], "structure": {"cell": {"a": 8.36, "c": 3.282}, "sites": [["Nb", "1a", 0, 0, 0], ["Nb", "6l", 0.2119, 0.4238, 0], ["Fe", "3g", 0.5, 0, 0.5], ["B", "2d", "1/3", "2/3", 0.5], ["B", "6k", 0.2173, 0, 0.5]], "relaxed_in": "r²SCAN", "before_relaxation": {"source": "a calculated one from the Open Quantum Materials Database", "space_group": "P6/mmm", "cell": {"a": 8.36, "c": 3.3}, "sites": [["Nb", "1a", 0, 0, 0], ["Nb", "6l", 0.2123, 0.4246, 0], ["Fe", "3g", 0.5, 0, 0.5], ["B", "2d", "1/3", "2/3", 0.5], ["B", "6k", 0.2185, 0, 0.5]]}}, "notes_on_the_results": {"notes": ["No other structure of this formula was found to lie lower.", "A non-collinear magnetic order, of which none was calculated, is likely to be lower.", "Its electrons could fill whole bands, but these overlap the next by at least 1.20 eV."]}, "run_times": {"relaxation_and_ground_state": ["The learned potential PET-OMat, first guess at the structure, which DFT may not use (18 atoms): 9 s on 4 vCPUs (Intel Xeon).", "r²SCAN single point, 2 runs (18 atoms): 11 s (300 k-points, light settings) and 15 s (63 k-points, spin-polarised) on 4 vCPUs (AMD EPYC).", "r²SCAN single point, 15 runs (spin-polarised): from 9 s (18 atoms, 300 k-points, light settings) to 65 s (36 atoms, 216 k-points, light settings) on 16 vCPUs (AMD EPYC), summing to 6.2 min.", "r²SCAN relaxation, 3 runs (spin-polarised): from 19 s (18 atoms, 275 k-points, 4 steps) to 37 s (36 atoms, 96 k-points, 4 steps) on 16 vCPUs (AMD EPYC), summing to 76 s.", "r²SCAN single point with band energies (18 atoms, 540 k-points, bands at 206 k-points, spin-polarised): 32 s on 16 vCPUs (AMD EPYC).", "Together these used 2.2 vCPU-hours."]}}